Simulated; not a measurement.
{"formula": "TbPaGe2O8", "space_group": "I-4m2", "property": "orbital make-up of the electronic states", "method": {"name": "r²SCAN, with Löwdin's projections of the states", "program": "our DFT code", "known_error": "In our tests on 61 crystals, our DFT code and VASP agreed within 0.05 eV on a centre and 1 point on a share nine times in ten, but another choice of orbitals often changes a share by 10 to 60% of itself, and typically moves a centre by 0.1 eV, or by 0.3 for an early metal's d and 0.7 for a metal's p."}, "notes": ["Our DFT code projects the states on free atoms' orbitals, made orthogonal by Löwdin's method, and our own script averages over energy, so counts and shares are approximate.", "A shell's centre is the mean energy of the middle 80% of its filled states, over all its element's atoms, and its marks are the means around their 10% and 90% points. Its count includes its share of the bonds, so a formally empty shell has one too.", "What a shell has below the lowest energy that is counted, as in the 2s bands of N, O and F, is left out, so its count can be short.", "Energies are from the valence-band top, and states are counted down to −12 eV, or −17 for Ge 4s. A shell may have gaps between its marks, so its centre is a mean and needn't be a level. Weight in a distant band can pull a mark far out, and the centre too.", "In reality the 5f states of Pa are much changed by spin–orbit coupling and by correlation, which are left out, so their figures are only a rough guide.", "The shares of the highest filled and the lowest empty state are means over any states that are degenerate with them. Those within 0.3 eV can differ, since a flatter band nearby can outweigh that state.", "The rest of the states lies in shells that aren't named, such as most elements' outer s, or in no orbital, as between the atoms. Most metals' empty p shells aren't projected on, so their neighbours' counts and shares take in part of that weight.", "The d shells of Tb and Pa are wide enough to take in part of the neighbours' states, so their weight in the filled states can be too high.", "The remaining notes are on the crystal's structure and ground state.", "Few compounds of Pa have been made, so a missing competing phase is likelier than usual.", "Tb is calculated as trivalent, with its 4f electrons held in the core, so their moment and levels are left out. Its PAW file is pslibrary's, regenerated with an added f projector that was set by agreement with VASP.", "Tb's filled 4f level can really lie above the anions' bands, and narrow the gap greatly.", "Where empty 5f levels set the gap, that in r²SCAN can be far narrower than a hybrid functional's, and we haven't tested it against measurement.", "With spin–orbit coupling a gap in r²SCAN is usually too narrow, so it needn't be nearer the real one than the gap without.", "The ground state's values with spin–orbit coupling are our DFT code's without it, plus the changes that VASP finds in r²SCAN, since our DFT code can't add it with our PAW files that hold 4f electrons in the core."], "caution": "The crystal's structure or ground state is in some doubt; see the notes after the results.", "structure": {"cell": {"a": 7.039, "c": 6.414}, "sites": [["Tb", "2a", 0, 0, 0], ["Pa", "2c", 0, 0.5, 0.25], ["Ge", "2b", 0, 0, 0.5], ["Ge", "2d", 0, 0.5, 0.75], ["O", "8i", 0.1882, 0, 0.6788], ["O", "8i", 0.319, 0, 0.063]], "relaxed_in": "r²SCAN", "starting_structure": "a calculated one from the Alexandria database"}, "values": {"filled_shells": {"Tb 5d": {"electrons_per_atom": 1.1, "centre_eV": -2.41, "lower_mark_eV": -4.7, "upper_mark_eV": -0.9}, "Pa 6d": {"electrons_per_atom": 1.5, "centre_eV": -3.04, "lower_mark_eV": -5.2, "upper_mark_eV": -1.5}, "Pa 5f": {"electrons_per_atom": 1.4, "centre_eV": -1.77, "lower_mark_eV": -4.0, "upper_mark_eV": -0.6}, "Ge 4s": {"electrons_per_atom": 0.6, "centre_eV": -6.51, "lower_mark_eV": -11.5, "upper_mark_eV": -5.0}, "Ge 4p": {"electrons_per_atom": 0.9, "centre_eV": -3.57, "lower_mark_eV": -4.4, "upper_mark_eV": -2.1}, "O 2p": {"electrons_per_atom": 4.9, "centre_eV": -1.86, "lower_mark_eV": -4.6, "upper_mark_eV": -0.4}}, "shares_within_0.3_eV_of_the_valence_band_top_percent": {"O 2p": 95, "Pa 5f": 2, "the rest": 3}, "shares_within_0.3_eV_of_the_conduction_band_bottom_percent": {"Pa 5f": 89, "O 2p": 6, "Pa 6d": 1, "Ge 4s": 1, "Ge 4p": 1, "the rest": 2}, "shares_of_the_highest_filled_state_percent": {"O 2p": 93, "Pa 5f": 2, "the rest": 5}, "shares_of_the_lowest_empty_state_percent": {"Pa 5f": 93, "O 2p": 5, "the rest": 1}}, "ground_state": {"method": "r²SCAN", "program": "our DFT code", "energy_above_hull_meV_per_atom": 23, "magnetic_order_without_4f_moments": "none"}, "notes_on_the_results": {"notes": ["The remaining notes are on the crystal's structure and ground state.", "The ground state's band edges weren't searched for again with spin–orbit coupling, so its gap with that may be too wide."]}, "run_times": {"this_property": ["Our DFT code, r²SCAN single point with density of states (12 atoms, 6×6×6 k-mesh, 12×12×12 k-mesh for the density of states): 26 s on 16 vCPUs (Intel Xeon)."]}}